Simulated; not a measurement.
{"formula": "LiU3O8", "space_group": "Amm2", "property": "Bader charges", "method": {"name": "r²SCAN+U (U = 1 eV on uranium), with Bader's analysis of the density", "program": "our DFT code", "known_error": "In our tests on over 100 crystals, our DFT code's and VASP's mean charges of an element differed by 0.01 e in the median, and by about 0.3 e at most, in perchlorates, where our DFT code's match a calculation with all the electrons."}, "notes": ["Sites are numbered by element in the order of the structure's list, and are given only where an element's atoms differ by 0.05 e or more.", "A Bader charge is not an oxidation state: in a salt it's usually smaller, and in an alloy it also counts how the atoms share the space.", "Our own script averages the atoms' charges, and gives any maximum of the density on a bond between two like atoms of a non-metal or metalloid to those atoms.", "The values leave out spin–orbit coupling.", "The remaining notes are on the crystal's structure and ground state.", "The ground state's moments on uranium are the spins alone, without the orbital moments that spin–orbit coupling brings. The real moments on uranium, and their order, may be quite different, or they may vanish.", "In our tests on UO₂, CeO₂ and CeF₃, the gap in r²SCAN+U was about 1 to 3 eV too narrow (against the measured gaps in Chen and Kaltsoyannis, J. Phys. Chem. C 126, 11426, 2022; Lukens et al., Chemical Science, 2023; and Itoh et al., Journal of Luminescence, 2009).", "With spin–orbit coupling a gap in r²SCAN+U is usually too narrow, so it needn't be nearer the real one than the gap without.", "r²SCAN+U can choose the wrong magnetic order, or give one to a crystal that really has none."], "values": {"mean_charges_e": {"Li": 0.9, "U": 2.91, "O": -1.2}, "charges_of_unlike_sites_e": {"O1": -1.21, "O2": -1.28, "O3": -1.2, "O4": -1.18, "O5": -1.18}, "mean_basin_volumes_Å3": {"Li": 3.0, "U": 15.4, "O": 15.3}}, "structure": {"cell": {"a": 4.208, "b": 11.951, "c": 6.843}, "sites": [["Li", "2a", 0, 0, 0], ["U", "2b", 0.5, 0, 0.3531], ["U", "4e", 0.5, 0.1786, 0.8751], ["O", "2a", 0, 0, 0.3031], ["O", "2b", 0.5, 0, 0.961], ["O", "4d", 0, 0.1587, 0.888], ["O", "4e", 0.5, 0.1261, 0.5761], ["O", "4e", 0.5, 0.1673, 0.2026]], "relaxed_in": "r²SCAN+U (U = 1 eV on uranium)", "starting_structure": "a calculated one from the Materials Project"}, "ground_state": {"method": "r²SCAN+U", "program": "our DFT code", "energy_above_hull_meV_per_atom": 2, "magnetic_order": "antiferromagnetic"}, "run_times": {"this_property": ["Our DFT code, r²SCAN+U single point with Bader charges (24 atoms, 144 k-points, spin-polarised): 58 s on 16 vCPUs (Intel Xeon)."]}}